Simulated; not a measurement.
{"formula": "Ca4Pt3Ag", "space_group": "R-3m", "property": "orbital make-up of the electronic states", "method": {"name": "r²SCAN, with Löwdin's projections of the states", "program": "our DFT code", "known_error": "In our tests on 61 crystals, our DFT code and VASP agreed within 0.05 eV on a centre and 1 point on a share nine times in ten, but another choice of orbitals often changes a share by 10 to 60% of itself, and typically moves a centre by 0.1 eV, or by 0.3 for an early metal's d and 0.7 for a metal's p."}, "notes": ["Our DFT code projects the states on free atoms' orbitals, made orthogonal by Löwdin's method, and our own script averages over energy, so counts and shares are approximate.", "A shell's centre is the mean energy of the middle 80% of its filled states, over all its element's atoms, and its marks are the means around their 10% and 90% points. Its count includes its share of the bonds, so a formally empty shell has one too.", "Energies are from the Fermi level, and states are counted down to −12 eV. A shell may have gaps between its marks, so its centre is a mean and needn't be a level. Weight in a distant band can pull a mark far out, and the centre too.", "Densities of states are of both spins, and are converged to about 5%, except beside narrow peaks and in dips. Those at the Fermi level are averaged over about 0.1 eV, so beside a steep edge they take in its tail.", "The empty d shell of Ca is projected on for the shares, and not for the counts.", "The d shell of Ca is wide enough to take in part of the neighbours' states, so its weight at the Fermi level can be too high.", "These states are calculated without spin–orbit coupling, which would split Pt 5d."], "caution": "Some of these results are doubtful; see the notes after them.", "values": {"filled_shells": {"Pt 5d": {"electrons_per_atom": 9.5, "centre_eV": -2.78, "lower_mark_eV": -3.5, "upper_mark_eV": -2.0}, "Ag 4d": {"electrons_per_atom": 9.9, "centre_eV": -5.2, "lower_mark_eV": -5.4, "upper_mark_eV": -4.7}}, "states_at_the_fermi_level_per_eV_per_atom": 0.22, "mean_states_per_eV_per_atom_in_ranges_from_the_fermi_level": {"−1.5 to 0 eV": 0.26, "−0.3 to 0 eV": 0.19, "0 to 0.3 eV": 0.31, "0 to 1.5 eV": 0.49}, "shares_at_the_fermi_level_percent": {"Ca 3d": 33, "Pt 5d": 15, "Ag 4d": 1, "the rest": 50}, "states_at_the_fermi_level_per_eV_per_atom_of_its_element": {"Ca 3d": 0.15, "Pt 5d": 0.09, "Ag 4d": 0.015}}, "structure": {"cell": {"a": 4.966, "c": 24.363}, "sites": [["Ca", "6c", 0, 0, 0.1211], ["Ca", "6c", 0, 0, 0.3712], ["Pt", "3a", 0, 0, 0], ["Pt", "6c", 0, 0, 0.2465], ["Ag", "3b", 0, 0, 0.5]], "relaxed_in": "r²SCAN", "starting_structure": "a calculated one from the Alexandria database"}, "ground_state": {"method": "r²SCAN", "program": "our DFT code", "energy_above_hull_meV_per_atom": 30, "magnetic_order": "none"}, "notes_on_the_results": {"notes": ["Within 1.5 eV of the Fermi level the density of states, per eV and atom and averaged over about 0.1 eV, is highest (0.57) at +0.90 eV. Within 1.5 eV of the Fermi level it is lowest (0.18) at −0.25 eV.", "The rest of the states lies in shells that aren't named, such as most elements' outer s, or in no orbital, as between the atoms. At the Fermi level it is so large that the named shells are a poor description. Most metals' empty p shells aren't projected on, so their neighbours' counts and shares take in part of that weight."]}, "run_times": {"this_property": ["Our DFT code, r²SCAN single point with density of states, 2 runs (8 atoms, 9×9×9 k-mesh, 16×16×16 k-mesh for the density of states): 29 to 40 s each on 16 vCPUs (Intel Xeon).", "Of these, the runs added for the analysis of the shells (methods run: r²SCAN) used 11 vCPU-minutes.", "Of these, the runs added for the analysis of the Fermi level (methods run: r²SCAN) used 7.7 vCPU-minutes.", "A calculation may also rest on runs that weren't added for it."]}}